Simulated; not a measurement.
{"formula": "TaZn2", "space_group": "P6_3/mmc", "property": "relaxed structure and formation energy", "method": {"name": "r²SCAN", "program": "dft", "known_error": "On alloys and other crystals with few anions or none in our tests, it missed measured formation enthalpies by 0.05 eV per atom and volumes by 1.5% on average. Its competing phases and elements may have used one too. Put on one zero, their energies agreed within 0.13 meV per atom in nine of ten, but about one magnetic run in fifty ended in another state."}, "notes": ["A learned potential took the relaxation's first steps, and DFT finished it. No distortion of lower symmetry was looked for, except any that an order of spins or orbitals brings, so the crystal may be unstable against one.", "The values with spin–orbit coupling rest on a further run, with no atom moved. All the others leave it out.", "The hull is built from a list of measured and predicted phases of these elements, in the same method. Most of those were relaxed by a learned potential and then loosely by DFT, which in a few left the potential's cell as it was.", "In our tests the cohesive energies of 22 transition metals missed by 0.4 eV per atom on average, and a compound carries its elements' errors in proportion.", "The states at the Fermi level are averaged over about 0.1 eV.", "A label such as Ta1 counts that element's sites, in the structure's order.", "The formation energy is relative to bcc Ta and hcp Zn.", "The relaxed crystal is itself among the listed phases, one from the Materials Project."], "structure": {"cell": {"a": 4.994, "c": 16.161}, "sites": [["Ta", "4e", 0, 0, 0.0913], ["Ta", "4f", "1/3", "2/3", 0.1565], ["Zn", "4f", "1/3", "2/3", 0.6268], ["Zn", "6g", 0.5, 0, 0], ["Zn", "6h", 0.8392, 0.6784, 0.25]], "relaxed_in": "r²SCAN", "before_relaxation": {"source": "a calculated one from the Materials Project", "space_group": "P6_3/mmc", "cell": {"a": 5, "c": 16.189}, "sites": [["Ta", "4e", 0, 0, 0.0913], ["Ta", "4f", "1/3", "2/3", 0.1564], ["Zn", "4f", "1/3", "2/3", 0.6267], ["Zn", "6g", 0.5, 0, 0], ["Zn", "6h", 0.8392, 0.6784, 0.25]]}}, "values": {"formation_energy_eV_per_atom": -0.159, "energy_above_hull_meV_per_atom": 0, "cohesive_energy_eV_per_atom": 3.79, "band_gap_eV": 0.0, "states_at_fermi_level_per_eV_per_atom": 0.3, "unenhanced_sommerfeld_coefficient_mJ_per_K2_per_mol_of_atoms": 0.7, "density_g_per_cm3": 11.86, "volume_Å3_per_atom": 14.54, "magnetic_order": "none", "formation_energy_with_spin_orbit_eV_per_atom": -0.16, "band_gap_with_spin_orbit_eV": 0.0, "states_at_fermi_level_with_spin_orbit_per_eV_per_atom": 0.3, "dimensions_of_bonding": 3, "is_polar": false, "nearest_neighbours_Å": {"Zn–Zn": 2.41, "Ta–Zn": 2.9}, "neighbours": {"Ta1": "12 Zn (6 at 2.90, 3 at 2.92 and 3 at 2.94 Å) and 4 Ta (1 at 2.95 and 3 at 3.07 Å)", "Ta2": "12 Zn (3 at 2.91 and 9 at 2.92 Å) and 4 Ta (1 at 3.02 and 3 at 3.07 Å)", "Zn1": "6 Zn (3 at 2.49 and 3 at 2.51 Å) and 6 Ta (3 at 2.92 and 3 at 2.94 Å) [icosahedron]", "Zn2": "6 Zn (4 at 2.50 and 2 at 2.51 Å) and 6 Ta (4 at 2.90 and 2 at 2.91 Å) [icosahedron]", "Zn3": "6 Zn (2 at 2.41, 2 at 2.49 and 2 at 2.58 Å) and 6 Ta at 2.92 Å [icosahedron]"}, "lowest_mixture_of_other_formulas": [{"formula": "TaZn3", "space_group": "Pm-3m", "share_of_atoms": 0.606, "formation_energy_eV_per_atom": -0.106, "structure_is_from": "the Materials Project"}, {"formula": "Ta6Zn7", "space_group": "R-3m", "share_of_atoms": 0.394, "formation_energy_eV_per_atom": -0.154, "structure_is_from": "the Materials Project"}], "energy_above_that_mixture_meV_per_atom": -34}, "notes_on_the_results": {"notes": ["Another structure of this formula, one built by analogy in space group Fd-3m, lies 1 meV per atom above the crystal, which counts as a tie, and has nearly the same volume.", "No lower state came from starting with parallel spins."]}, "run_times": {"relaxation_and_ground_state": ["r²SCAN single point, 2 runs (24 atoms): 15 s (147 k-points, light settings) and 29 s (50 k-points, spin-polarised) on 4 vCPUs (AMD EPYC).", "r²SCAN single point, 3 runs (24 atoms): from 9 s (147 k-points, spin-polarised, light settings) to 14 s (300 k-points) on 16 vCPUs (AMD EPYC), summing to 34 s.", "r²SCAN relaxation (24 atoms, 192 k-points, 5 steps): 18 s on 16 vCPUs (AMD EPYC).", "r²SCAN single point with band energies (24 atoms, 192 k-points, bands at 78 k-points): 19 s on 16 vCPUs (AMD EPYC).", "r²SCAN single point with density of states (24 atoms, 72 k-points, 576-point k-mesh for the density of states): 15 s on 16 vCPUs (AMD EPYC).", "r²SCAN+SOC single point with density of states (24 atoms, 72 k-points, 576-point k-mesh for the density of states): 59 s on 16 vCPUs (AMD EPYC).", "Together these used 42 vCPU-minutes."]}}